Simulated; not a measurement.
{"molecule": "W(C6H6)2", "what": "The cross section and rate for the ionisation of bis(benzene)tungsten by electrons, with its polarisability, in the gas", "formula": "C12H12W", "ligands": {"C6H6": "benzene"}, "about": "Each species is calculated as one molecule in vacuum, in its lowest form found. Molecules are chosen to fill series, and some have never been made.", "series": ["The ions of M(C6H6)2, in the gas", "The ions of WL2 (L neutral), in the gas"], "method": {"structure": "The lowest form found of the neutral, a singlet, from starts that the learned potential OrbMol-v2 proposed. It was relaxed in ωB97X-D3(BJ), in PySCF.", "cross_section": "The binary-encounter-Bethe (BEB) model of Kim and Rudd (Phys. Rev. A 50, 3954), a formula with no fitted constant, on the binding and kinetic energies of Hartree–Fock orbitals from PySCF 2.15.1. Those are in def2-TZVP. The level with the largest share (99%) of the orbital that ωB97X-D3(BJ)'s ion lacks is moved to ωB97M-V's vertical ionisation energy, as is any that lies above that, and the others keep Hartree–Fock's energies, which are often too deep. The rates depend strongly on those levels, so they're rougher than the peak. It's the total over all the ions that a collision gives, but leaves out excitation followed by autoionisation. Orbitals of like energies are listed together. Atoms beyond Ne have that basis uncontracted, and SBKJC core potentials, after Huo and Kim (Chem. Phys. Lett. 319, 576). Ionisation from those cores is left out.", "on_G₀W₀'s_levels": "The same sum, on ωB97X-D3(BJ)'s orbitals in that basis, with their binding energies from PySCF's G₀W₀ (density-fitted, by analytic continuation), and with no level moved. Each estimates a band of the photoelectron spectrum, without spin–orbit coupling, though beyond about 20 eV a real band often breaks up into satellites. Levels that DFT puts deeper than 40 eV only keep DFT's energies, and are marked so. A level's make-up is Löwdin's, in the free atoms' orbitals.", "dipole_and_polarisability": "ωB97M-V without its VV10 term, in PySCF, with all electrons in x2c-TZVPPall and diffuse functions. The polarisability is the electronic part alone, from the dipole in small static fields."}, "checks_against_measurements": ["On 1 measured peak cross section of a transition metal's compound, BEB on Hartree–Fock's levels is off by 0.30 Å² (2.0%), but that is too few to judge. BEB on G₀W₀'s levels is off by 9.7%.", "The rates, and the cross sections away from the peak, aren't checked.", "On 23 measured first photoelectron bands of transition metals' compounds (mostly closed shells), G₀W₀ is off by a mean of 0.25 eV (2.6%) and at most 0.7 eV, which passes the limit of 5% that was set beforehand. Their deeper levels aren't checked.", "On 16 measured polarisabilities (of hydrides, halides, three metallocenes and OsO4), ωB97M-V is off by a mean of 0.31 Å³ (3.6%), which passes the limit of 6% that was set beforehand, as do its trends. It had no case like this one, so this counts as unchecked."], "vertical_ionisation_energy_eV": {"ωB97M-V": 5.06, "PBE0-D3(BJ)": 5.15, "r²SCAN-D4": 5.19, "B2GP-PLYP-D3(BJ)": 5.34}, "Hartree–Fock_orbitals_[binding_eV,kinetic_eV,electrons]": [[6.2, 33.4, 4], [6.2, 40.7, 2, "moved to the ionisation energy"], [10.4, 28.6, 4], [10.7, 30.9, 4], [13.1, 28.6, 2], [13.5, 36.7, 8], [15.1, 23.9, 2], [16.3, 30.9, 8], [16.6, 38.9, 4], [17.5, 34.2, 4], [19.1, 26.0, 2], [19.7, 24.8, 2], [22.4, 38.4, 8], [27.8, 41.6, 8], [30.9, 40.9, 2], [31.7, 37.4, 2], [51.0, 48.6, 6], [90.9, 36.2, 2], [305.9, 435.9, 24]], "BEB_cross_section_Å²": {"8 eV": 3.06, "10 eV": 5.36, "12 eV": 7.87, "15 eV": 11.7, "20 eV": 18.3, "30 eV": 27.6, "50 eV": 34.7, "70 eV": 35.6, "100 eV": 34.0, "200 eV": 26.3, "500 eV": 15.2, "1000 eV": 9.15}, "its_peak": {"eV": 66, "Å²": 35.7}, "BEB_rate_coefficient_for_Maxwellian_electrons_m³_per_s": {"kT = 2 eV": {"value": 6.9e-15, "with_the_methods'_highest_and_lowest_ionisation_energies": [6.3e-15, 6.9e-15]}, "kT = 3 eV": {"value": 2.6e-14, "with_the_methods'_highest_and_lowest_ionisation_energies": [2.4e-14, 2.6e-14]}, "kT = 5 eV": {"value": 9.3e-14, "with_the_methods'_highest_and_lowest_ionisation_energies": [8.9e-14, 9.3e-14]}, "kT = 10 eV": {"value": 3.2e-13, "with_the_methods'_highest_and_lowest_ionisation_energies": [3.2e-13, 3.2e-13]}}, "on_G₀W₀'s_levels": {"G₀W₀_levels_[binding_eV,kinetic_eV,electrons,make-up]": [[4.9, 39.4, 2, "81% W 5d"], [6.2, 35.0, 4, "55% W 5d, 44% C 2p"], [9.7, 30.1, 4, "96% C 2p"], [10.2, 32.9, 4, "80% C 2p"], [11.9, 29.8, 2, "94% C 2p"], [12.2, 37.3, 8, "69% C 2p, 30% H 1s"], [13.4, 24.9, 2, "87% C 2p"], [14.6, 31.5, 8, "70% C 2p, 26% H 1s"], [14.6, 39.3, 4, "95% C 2p"], [15.7, 35.3, 4, "41% H 1s, 35% C 2p"], [17.2, 26.4, 2, "62% C 2p, 27% H 1s"], [17.5, 25.1, 2, "56% C 2p, 26% H 1s"], [19.5, 39.2, 8, "49% C 2p, 32% C 2s"], [23.5, 42.5, 8, "58% C 2s, 26% C 2p"], [25.9, 41.5, 2, "70% C 2s"], [26.5, 37.8, 2, "63% C 2s"], [46.2, 48.9, 6, "96% W 5p", "DFT's"], [81.7, 36.9, 2, "94% W 5s", "DFT's"], [280.0, 435.4, 24, "99% C 1s", "DFT's"]], "BEB_cross_section_Å²": {"8 eV": 3.22, "10 eV": 5.59, "12 eV": 8.44, "15 eV": 13.3, "20 eV": 21.4, "30 eV": 32.1, "50 eV": 39.6, "70 eV": 40.4, "100 eV": 38.2, "200 eV": 29.4, "500 eV": 16.8, "1000 eV": 10.1}, "its_peak": {"eV": 64, "Å²": 40.5}, "BEB_rate_coefficient_for_Maxwellian_electrons_m³_per_s": {"kT = 2 eV": 7.6e-15, "kT = 3 eV": 2.9e-14, "kT = 5 eV": 1e-13, "kT = 10 eV": 3.7e-13}, "agreement": "Its first level, at 4.91 eV, is 3% below ωB97M-V's vertical ionisation energy without its spin–orbit shift. Its peak is 13% above that on Hartree–Fock's levels, and its rate at kT = 3 eV is 11% above theirs."}, "in_ωB97M-V": {"dipole_moment_D": 0.0, "mean_polarisability_Å³": 25.5}, "atoms_in_ωB97X-D3(BJ)_Å": "W 0.000 0.000 0.000; C -1.386 0.452 1.746; C -1.307 -0.961 1.595; C -0.039 -1.609 1.607; C 1.149 -0.844 1.773; C 1.071 0.570 1.926; C -0.197 1.218 1.911; H -2.357 0.951 1.720; H -2.218 -1.546 1.452; H 0.022 -2.691 1.474; H 2.123 -1.339 1.767; H 1.983 1.159 2.036; H -0.256 2.303 2.012; C -1.294 0.059 -1.870; C -0.716 1.347 -1.688; C 0.697 1.484 -1.578; C 1.531 0.332 -1.649; C 0.953 -0.956 -1.831; C -0.460 -1.092 -1.942; H -2.379 -0.047 -1.939; H -1.356 2.229 -1.618; H 1.140 2.470 -1.422; H 2.614 0.435 -1.548; H 1.591 -1.840 -1.871; H -0.905 -2.081 -2.066", "run_times": ["ωB97X-D3(BJ) relaxations of a neutral species, with its vibrations, and its single points in four functionals and with spin–orbit coupling, and its ions at that structure, its Hartree–Fock orbitals and its dipole in small fields, in PySCF (25 atoms): 1,165 s on 16 vCPUs (AMD EPYC).", "ωB97X-D3(BJ) single points of a neutral and its cation, with the neutral's Hartree–Fock orbitals and G0W0 levels, in PySCF (25 atoms): 441 s on 16 vCPUs (Intel Xeon)."]}